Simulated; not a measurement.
{"formula": "SmBi2O4I", "space_group": "P4/mmm", "property": "electric field gradients and quadrupole couplings", "method": {"name": "r²SCAN", "program": "our DFT code", "known_error": "In our tests on 74 crystals, 83 quadrupole couplings of various elements lay typically 10% from the measured ones, and within 25% four times in five, though small ones can be far off."}, "notes": ["The gradients are for atoms at rest. Vzz is the tensor's principal value of largest size. A coupling is the size of eQVzz/h, for the isotope's tabulated quadrupole moment Q (Stone, IAEA, INDC(NDS)-0833, 2021, and for Bi arXiv:2503.19488). The gradients are calculated with harder PAW data than usual, which can change the gradients at elements other than Bi by about a tenth.", "Spin–orbit coupling is left out, which can move the gradients at and beside Bi and I. In our tests it moved some heavy elements' by next to nothing, and Bi's in Bi₂Se₃ by over half.", "Any hyperfine field from the 4f moments of Sm is left out.", "The remaining notes are on the crystal's structure and ground state.", "Sm is calculated as trivalent, with its 4f electrons held in the core, so their moment and levels are left out. Its PAW file is pslibrary's, regenerated with an added f projector that was set by agreement with VASP.", "Sm's empty 4f level may really lie below the conduction band, and narrow the gap.", "The gap in r²SCAN is typically 20 to 30% too narrow, by our tests.", "With spin–orbit coupling a gap in r²SCAN is usually too narrow, so it needn't be nearer the real one than the gap without.", "The ground state's values with spin–orbit coupling are our DFT code's without it, plus the changes that VASP finds in r²SCAN, since our DFT code can't add it with our PAW files that hold 4f electrons in the core."], "caution": "Some of these results are doubtful; see the notes after them.", "values": {"sites": {"Sm": {"Vzz_1e21_V_per_m2": null}, "Bi": {"Vzz_1e21_V_per_m2": -18.8, "asymmetry": 0.0, "Vzz_axis": "along c", "isotope": "209Bi", "quadrupole_coupling_size_MHz": 192, "highest_NQR_line_MHz": 32.0}, "O": {"Vzz_1e21_V_per_m2": 7.18, "asymmetry": 0.81, "isotope": "17O", "quadrupole_coupling_size_MHz": 4.44, "highest_NQR_line_MHz": 1.21}, "I": {"Vzz_1e21_V_per_m2": 11.2, "asymmetry": 0.0, "isotope": "127I", "quadrupole_coupling_size_MHz": 187, "highest_NQR_line_MHz": 56.1}}}, "structure": {"cell": {"a": 3.951, "c": 9.713}, "sites": [["Sm", "1a", 0, 0, 0], ["Bi", "2h", 0.5, 0.5, 0.2569], ["O", "4i", 0, 0.5, 0.1466], ["I", "1b", 0, 0, 0.5]], "relaxed_in": "r²SCAN", "starting_structure": "a measured one from the Crystallography Open Database"}, "ground_state": {"method": "r²SCAN", "program": "our DFT code", "energy_above_hull_meV_per_atom": 0, "magnetic_order_without_4f_moments": "none"}, "notes_on_the_results": {"notes": ["In 10²¹ V/m², Vzz comes out as −5.45 (asymmetry 0.00) at Sm. That isn't given as a value, since the 4f electrons are frozen as a round shell, which leaves out their own gradient.", "By Löwdin's projections, Bi's p orbital along the axis of Vzz holds 0.68 electrons, and the two across it 0.55 each on average. These counts move charge from anions to cations, so they compare only between sites with like neighbours, and to about 0.03 electron. In our tests an imbalance of under 0.2 electron followed the gradient poorly.", "Where the asymmetry is near 1, Vzz's sign and axis say little.", "The remaining notes are on the crystal's structure and ground state.", "The ground state's band edges weren't searched for again with spin–orbit coupling, so its gap with that may be too wide."]}, "run_times": {"this_property": ["Our DFT code, r²SCAN single point with electric field gradients (8 atoms, 256 k-points, 800 eV cutoff): 12 s on 4 vCPUs (AMD EPYC).", "Our DFT code, r²SCAN single point (8 atoms, 256 k-points): 9 s on 4 vCPUs (AMD EPYC).", "Together these used 84 vCPU-seconds."]}}